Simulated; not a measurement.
{"formula": "RhCu3Zn6", "space_group": "P2_1/m", "property": "plasma frequency and Fermi velocity", "method": {"name": "r²SCAN", "program": "The DFT code and BoltzTraP2 26.3.1", "known_error": "In our tests on 28 metals, its plasma frequencies missed the measured ones by 13% in the median and were mostly too high, most of all in the magnets Fe and FeSn, at 1.7 and 2.6 times the measured."}, "notes": ["BoltzTraP2 interpolated the bands from 4522 irreducible k-points. The sums over the Fermi surface are at 300 K, without spin–orbit coupling. The plasma frequency is Drude's, unscreened. All electrons are taken to have one mean free path λ, which isn't calculated. Correlations that make electrons heavier are left out."], "caution": "The crystal's structure or ground state is in some doubt; see the notes after the results.", "values": {"plasma_frequency_eV": 5.21, "rms_fermi_velocity_1e5_m_per_s": 7.33, "resistivity_times_mean_free_path_1e-16_ohm_m2": 14.1, "lowest_plasma_frequency_eV": 4.4, "highest_plasma_frequency_eV": 5.83, "resistivity_times_mean_free_path_along_best_axis_1e-16_ohm_m2": 11.6, "resistivity_times_mean_free_path_along_worst_axis_1e-16_ohm_m2": 18.1}, "structure": {"cell": {"a": 7.807, "b": 3.9, "c": 8.537, "beta": 96.07}, "sites": [["Rh", "2e", 0.0633, 0.25, 0.3899], ["Cu", "2e", 0.2514, 0.25, 0.0119], ["Cu", "2e", 0.4436, 0.25, 0.5954], ["Cu", "2e", 0.6548, 0.25, 0.1931], ["Zn", "2e", 0.1503, 0.25, 0.7021], ["Zn", "2e", 0.371, 0.25, 0.3036], ["Zn", "2e", 0.538, 0.25, 0.8984], ["Zn", "2e", 0.7511, 0.25, 0.4894], ["Zn", "2e", 0.843, 0.25, 0.7953], ["Zn", "2e", 0.9452, 0.25, 0.0958]], "relaxed_in": "r²SCAN", "starting_structure": "a calculated one from the Alexandria database"}, "ground_state": {"method": "r²SCAN", "program": "dft", "energy_above_hull_meV_per_atom": 45, "magnetic_order": "none"}, "notes_on_the_results": {"notes": ["The plasma frequency is 5.83 eV along b, 5.29 at 16° from the normal to the bc plane and 4.40 at 16° from c, with a root mean square of 5.21. On their own k-mesh, these sums have 0.25 states per eV and atom at the Fermi level.", "The resistivity times λ is 11.6 × 10⁻¹⁶ Ω m² along b, 14.0 at 17° from the normal to the bc plane and 18.1 at 17° from c, with a harmonic mean of 14.1.", "The remaining notes are on the crystal's structure and ground state.", "Started from a learned potential's guess instead, DFT relaxes the crystal into another form, with space group P2_1/m and 12.87 Å³ per atom, which is 21 meV per atom lower, and which the energy above the hull doesn't count."]}, "run_times": {"this_property": ["r²SCAN single point with band energies, 15 runs (20 atoms, 180 k-points): from 33 s (bands at 88 k-points) to 2.3 min (bands at 754 k-points) on 16 vCPUs (Intel Xeon), summing to 22 min.", "BoltzTraP2, band interpolation and Boltzmann transport, 4 runs (20 atoms): from 4 s (8 bands, 88 irreducible k-points) to 25 s (9 bands, 1,596 irreducible k-points) on 4 vCPUs (AMD EPYC), summing to 42 s.", "BoltzTraP2, band interpolation and Boltzmann transport (20 atoms, 9 bands, 4,522 irreducible k-points): 45 s on 32 vCPUs (AMD EPYC).", "Together these used 6.4 vCPU-hours."]}}